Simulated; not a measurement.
{"material": "amorphous Hf₇₃Al₂₇ oxynitride with 17% N", "nominal_atomic_percent": {"Al": 9.93, "Hf": 26.85, "N": 10.75, "O": 52.47}, "how_its_cells_were_made": "The learned potential PET-MAD-S 1.6 cooled 6 melts of about 100 atoms (starting temperature 4200 to 4500 K) at 92 to 99 K/ps, with its pressure corrected to DFT's, to 45% of their starting temperature, and then to 300 K in a few ps. VASP, in r²SCAN+rVV10 without spin, then relaxed each glass's atoms and volume at 0 K. Springs kept the hot anions from pairing. So fast a quench leaves more disorder than a real glass has, and the composition may really crystallise or unmix.", "cell": "Number 4 of 6. One cell's values scatter about the glass's.", "atoms_in_the_cell": {"Al": 9, "Hf": 27, "N": 11, "O": 51}, "structure": {"method": "A learned potential's quench, last relaxed in r²SCAN+rVV10 by our DFT code.", "cubic_cell_side_angstrom": 10.508, "positions_angstrom": {"Al": [[5.65, 7.66, 2.27], [1.46, 9.69, 6.69], [4.54, 0.24, 2.14], [1.47, 7.83, 1.63], [9.91, 0.47, 4.97], [6.64, 5.25, 6.75], [9.71, 4.44, 8.07], [6.27, 7.66, 5.4], [3.99, 4.26, 7.84]], "Hf": [[1.33, 3.56, 5.58], [5.44, 3.99, 0.08], [1.73, 0.29, 3.22], [9.1, 10.16, 8.26], [0.05, 2.97, 2.83], [6.74, 0.14, 5.44], [4.05, 6.8, 10.33], [2.03, 9.45, 9.9], [2.43, 2.1, 0.22], [9.94, 0.39, 0.81], [3.72, 1.35, 7.67], [7.37, 7.12, 8.99], [3.09, 4.89, 2.29], [8.42, 2.92, 5.48], [6.23, 5.2, 3.35], [2.12, 6.38, 7.51], [8.54, 4.03, 0.49], [9.79, 6.98, 6.62], [0.13, 6.07, 10.41], [4.57, 8.81, 7.78], [8.77, 8.49, 3.09], [3.27, 8.21, 4.47], [4.54, 2.45, 4.58], [0.13, 5.88, 3.62], [6.76, 1.89, 8.22], [6.45, 10.04, 10.38], [7.19, 1.8, 2.64]], "N": [[0.58, 1.81, 4.46], [0.23, 10.49, 9.53], [8.01, 0.9, 6.91], [3.62, 3.54, 0.92], [0.94, 1.66, 1.57], [1.54, 4.23, 3.55], [5.45, 0.17, 8.58], [0.27, 5.91, 8.35], [4.85, 6.04, 1.67], [8.3, 1.18, 4.3], [2.8, 10.08, 7.86]], "O": [[8.29, 10.05, 1.79], [10.4, 10.47, 6.6], [2.48, 4.45, 6.96], [6.17, 7.15, 7.2], [8.55, 6.02, 10.31], [5.51, 8.17, 9.6], [9.29, 4.2, 4.14], [5.91, 5.67, 9.63], [7.28, 7.02, 2.55], [3.0, 2.25, 5.88], [1.93, 5.95, 0.96], [8.61, 8.31, 7.51], [6.94, 5.93, 5.11], [3.34, 0.37, 0.45], [3.38, 5.4, 9.02], [9.43, 7.17, 4.64], [10.06, 4.76, 1.7], [2.12, 9.79, 5.07], [7.46, 8.85, 4.69], [9.93, 3.73, 9.64], [2.01, 7.13, 3.33], [1.02, 9.65, 1.58], [6.79, 3.94, 1.74], [5.57, 9.24, 1.59], [3.0, 7.82, 8.84], [4.86, 2.96, 8.73], [7.29, 3.53, 6.98], [4.43, 4.35, 3.8], [0.9, 8.06, 6.98], [3.42, 7.47, 6.33], [0.7, 7.9, 10.31], [6.66, 3.23, 4.16], [3.43, 1.58, 3.09], [5.87, 1.2, 1.16], [10.24, 7.33, 2.15], [7.99, 8.83, 9.82], [5.42, 1.56, 6.27], [10.27, 9.76, 3.77], [0.76, 5.7, 5.64], [5.27, 9.21, 5.88], [7.16, 3.23, 9.77], [5.12, 7.39, 3.98], [5.68, 0.78, 3.71], [3.04, 8.24, 0.82], [8.32, 5.65, 7.57], [3.45, 9.6, 3.02], [8.89, 2.25, 1.55], [10.08, 3.4, 6.7], [7.99, 0.81, 9.64], [5.03, 4.66, 6.57], [2.36, 2.28, 8.78]]}}, "density": {"method": "The volume that VASP's r²SCAN+rVV10 gave after the learned potential's quench.", "known_error": "It was 4% from the measured density (root mean square) in 45 oxide glasses and dense films.", "g_per_cm3": 8.63}, "thermal_conductivity": {"method": "Calculated by the harmonic theory of Allen and Feldman, in r²SCAN+rVV10 without spin, by our plane-wave PAW DFT code. That relaxed the cell's atoms again at its volume, to 0.003 eV/Å, and found its force constants by perturbation theory, at 500 eV and Γ. They were interpolated to 4×4×4 wavevectors, with the long-ranged forces of the Born charges. A mode's diffusivity sums its couplings to the others by the heat flux, and we gave that sum's delta function a Gaussian's standard deviation of 1.3 meV, which is four spacings of the lower half of the modes. The modes have Bose–Einstein statistics, and the structure is frozen at every temperature. Anharmonicity, the long free paths of sound waves, any electrons' heat and a film's interfaces are left out.", "known_error": "It usually reads low, and it failed its check on films. For about 55 bulk oxide glasses at room temperature, it gave a median 0.8 of the measured value, and 0.65 to 1.1 for eight in ten. About a quarter of those were measured as diffusivities, which we multiplied by our own heat capacities. For 19 oxide and nitride films the median was 0.8 too, but that range was 0.5 to 1.6, and it predicted the changes between one laboratory's films no better than assuming none. In–Zn and In–Ga–Zn oxides read 0.45 to 0.75, and no oxide of Hf or Zr could be checked. Other temperatures are nearly unchecked, and the cold values can be much lower still, as Si₃N₄'s was at 100 K.", "at_300_k_w_per_m_k": 0.826, "along_x_y_and_z_at_300_k_w_per_m_k": [0.82, 0.805, 0.852], "by_temperature_w_per_m_k": {"100 K": 0.386, "150 K": 0.541, "200 K": 0.665, "250 K": 0.758, "300 K": 0.826, "400 K": 0.913, "500 K": 0.962, "600 K": 0.992}}, "dielectric_response": {"method": "Perturbation theory in r²SCAN+rVV10 by our DFT code, on a shifted 2×2×2 mesh, with the ions' part from the harmonic modes at Γ. One soft mode can dominate that part in a cell.", "known_error": "These weren't themselves checked against measurements. In 356 oxide cells both constants were a median 2% above those of a method in VASP, whose static constant erred by about 25% against measured oxides. That one was 1.6 to 1.8 times too high for five of nine films with much La or Zr, and only 0.4 to 0.6 of the four highest measured constants, those of Nb₂O₅, SrTa₂O₆, LaLuO₃ and a bismuth borate.", "electronic_dielectric_constant": 4.65, "static_dielectric_constant": 20.2, "mean_born_charges_e": {"Al": 3.03, "Hf": 4.85, "N": -3.04, "O": -2.45}}, "run_times": ["r²SCAN+rVV10 relaxation, perturbation theory with a field and Allen–Feldman sums in our DFT code (98 atoms): 721 s on 16 vCPUs (AMD EPYC)."]}